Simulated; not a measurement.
{"material": "amorphous SiO₂/largely crystalline HfO₂ with an oxide layer of 75% Ta and 25% Pm", "family": "dipole layers between amorphous silica and largely crystalline hafnia", "design": {"dopant": "Pm", "codopant": "Ta", "share": 75}, "added_cations_1e14_per_cm2": {"Pm": 1.81, "Ta": 5.44}, "method": "Learned potentials made this structure. NEP89 quenched the two films, and PET-MAD relaxed them, and then, with every mass set to 25 u, melted the middle of the stack at 5000 K, held it at 3200 K for 4.5 ps, cooled it to 1400 K in 9 ps and then to 100 K, and relaxed it. r²SCAN in our DFT code at 500 eV (PAW, Γ point, dipole correction) then relaxed it for up to 12 steps, towards 0.12 eV/Å. Atoms tagged 0 stayed where the potentials put them, and those tagged 2 moved as one body. The undoped stacks' and crystalline oxides' values were calculated beforehand in our DFT code, with the same PAW files. A threshold shift is the vacuum step of a blank, which is the same stack with a layer of HfO₂, less this stack's. The learned potential is poor for open 4f shells, so it melted La in place of Pm, and only the DFT relaxation tells the two apart. There Pm is trivalent, with its 4f electrons held in the core, so their levels are left out of the gap.", "check_against_measurements": "This method missed its check: for six elements, differences between mean shifts were 0.32 V off, where 0.25 was allowed and predicting no change gives 0.44. That supports a large change's direction, and not its size. The other quantities are unchecked. No measured shift was compared for Pm.", "limits": "There is no silicon channel, gate metal or fixed charge, and the layer was put at the interface by hand. The potentials have no explicit long-range electrostatics. PET-MAD's energies favour large dipoles more than r²SCAN's do, so it probably exaggerates differences between layers. The slab's free faces can set its gap. The melt's height is fixed by an assumed volume for each oxide, which the added thickness mostly repeats.", "note": "This is one small glass. Its step scatters from glass to glass by 0.6 to 1.2 V, depending on the layer, so only the mean of many is a prediction. A state's shares are as our DFT code divides it among the atoms, and another division would give other shares.", "caution": "Some of these results are doubtful; see the notes after them.", "zero_of_the_shifts": "The blank only adds HfO₂ to HfO₂, which should shift nothing, yet its vacuum step lies 0.26 ± 0.05 V from that of the stack with no layer, for an unknown cause. So the zero of these shifts is unsure by about that much, and those from the blank were mostly more negative than the measured ones. This layer's mean shift is negative from the blank and positive from the stack with no layer, so the calculation doesn't show which way it moves a threshold.", "threshold_shift_of_all_cells_V": {"mean": -0.23, "standard_error": 0.068, "cells": 128, "mean_from_the_stack_with_no_layer": 0.035}, "r2SCAN": {"vacuum_step_hafnia_less_silica_eV": -1.228, "slab_gap_eV": 3.974, "highest_filled_state_shares": {"O": 0.95, "Si": 0.0, "Hf": 0.04, "Pm": 0.0, "Ta": 0.0}, "lowest_empty_state_shares": {"O": 0.33, "Si": 0.0, "Hf": 0.04, "Pm": 0.02, "Ta": 0.61}, "threshold_shift_V": -0.16, "largest_force_left_eV_per_angstrom": 0.113, "dopants": {"Pm": {"effective_coordination_number": 5.51, "oxygen_bond_angstrom": 2.404, "share_of_its_oxygens_on_Si": 0.21, "share_of_its_oxygens_on_Hf": 0.43}, "Ta": {"effective_coordination_number": 4.76, "oxygen_bond_angstrom": 1.933, "share_of_its_oxygens_on_Si": 0.04, "share_of_its_oxygens_on_Hf": 0.57}}, "Si_O_Si_bridges": 47, "oxygens_on_one_Si": 2, "O_O_bonds": 0}, "structure_from_the_learned_potentials": {"cell_angstrom": [10.5, 10.5, 30.0], "elements": "O O O Si O O Si Si O O O O O O Si O O Si Si O O O Si O O Si Si Si Si O O O Si Si O O O O O O O O O Si O Si O O O O O O Si Si Si O Si O Si O Si O O Si O Si Si O O O O O O O Hf O O O Hf O O O Hf O O O O Hf Hf Hf O Hf Hf Hf O Hf Hf O Hf O Hf Hf O O O Hf Hf O O O O O Hf O O O Hf O O O Hf Hf O Hf O Hf Hf O O O O O O O O O Hf O O O O O O O Pm O Ta O O O O Ta O Ta Ta O O O Ta Pm O O O O O O Ta O O O", "tags": "00101011101100111000011000001111010101111000110011001100011111110000110021212221121112122211212111211121221221111212221222212111111222112222121211111111111111111111111111", "positions_angstrom": [[1.993, 1.491, 9.014], [4.124, 2.274, 7.617], [1.77, 9.354, 12.38], [9.264, 4.665, 6.093], [8.613, 8.818, 10.123], [5.684, 2.677, 5.586], [4.758, 10.055, 9.662], [3.804, 4.109, 11.244], [8.254, 0.772, 10.545], [8.797, 4.752, 7.647], [7.251, 8.334, 12.383], [0.965, 5.725, 9.817], [2.145, 7.383, 8.077], [10.11, 0.345, 8.769], [6.435, 5.345, 10.661], [9.877, 8.379, 12.652], [3.564, 3.607, 9.751], [0.971, 0.713, 8.007], [4.201, 2.12, 6.011], [4.209, 0.537, 5.649], [8.827, 8.846, 6.102], [4.386, 2.907, 12.135], [8.713, 10.268, 9.361], [0.707, 1.694, 6.724], [6.186, 9.282, 6.082], [2.077, 8.446, 6.844], [9.853, 7.606, 6.412], [4.667, 9.713, 6.47], [4.908, 1.42, 11.824], [4.108, 8.259, 12.929], [7.52, 4.733, 11.71], [6.567, 4.548, 9.252], [0.854, 7.152, 9.042], [8.849, 3.822, 11.459], [7.365, 2.613, 7.716], [4.915, 5.288, 11.201], [4.688, 10.034, 8.058], [3.545, 9.34, 10.471], [1.238, 6.722, 12.264], [0.72, 8.257, 10.236], [3.948, 0.372, 12.597], [10.065, 7.369, 8.039], [2.804, 2.816, 5.438], [7.881, 3.848, 8.634], [4.848, 1.087, 10.224], [8.001, 1.116, 12.112], [1.689, 9.894, 7.449], [1.978, 3.761, 7.715], [10.211, 4.59, 11.833], [6.848, 6.842, 10.289], [3.549, 8.567, 6.169], [7.71, 10.076, 8.106], [3.373, 9.411, 12.113], [1.06, 5.368, 11.414], [2.926, 2.761, 8.584], [8.186, 3.61, 5.419], [1.425, 3.113, 6.33], [6.079, 9.32, 10.212], [8.502, 8.885, 13.283], [8.54, 0.003, 13.165], [7.197, 8.321, 10.745], [8.77, 2.511, 12.408], [6.427, 1.322, 12.33], [0.763, 8.214, 11.866], [9.304, 6.249, 5.676], [7.235, 2.443, 6.094], [7.643, 9.903, 6.495], [7.726, 0.898, 5.803], [8.838, 3.424, 9.879], [2.364, 4.516, 11.823], [0.268, 4.088, 5.759], [0.856, 7.983, 5.861], [8.3, 4.843, 24.528], [9.312, 8.37, 20.926], [1.756, 3.09, 24.152], [6.699, 3.095, 18.866], [8.298, 1.343, 24.524], [0.285, 10.091, 22.767], [9.671, 8.34, 23.053], [3.847, 0.002, 18.799], [6.844, 4.765, 20.674], [0.283, 3.092, 22.765], [5.452, 8.462, 18.737], [6.841, 7.936, 17.164], [9.425, 4.732, 20.908], [3.008, 10.098, 22.569], [4.164, 8.371, 20.837], [1.757, 10.091, 24.154], [1.757, 6.589, 24.148], [7.008, 6.59, 24.156], [1.648, 1.295, 20.55], [2.758, 3.111, 20.454], [4.423, 8.343, 23.05], [2.766, 9.978, 20.505], [3.051, 8.343, 24.52], [7.923, 10.11, 20.472], [7.733, 6.59, 20.507], [1.168, 6.719, 18.951], [7.004, 3.09, 24.153], [6.02, 6.55, 19.126], [8.067, 3.088, 20.467], [0.108, 4.922, 19.268], [0.608, 1.342, 24.58], [1.977, 8.319, 16.457], [3.051, 4.84, 24.518], [9.671, 1.341, 23.053], [0.222, 1.249, 19.165], [5.86, 8.344, 24.581], [5.533, 3.09, 22.762], [1.278, 3.181, 18.808], [9.469, 1.45, 20.879], [4.168, 1.325, 20.945], [5.454, 1.402, 19.234], [3.01, 6.592, 22.564], [9.101, 6.509, 19.031], [5.536, 6.592, 22.766], [4.418, 1.34, 23.053], [0.61, 4.844, 24.578], [8.44, 5.504, 16.405], [8.259, 10.091, 22.569], [7.006, 10.091, 24.152], [9.669, 4.841, 23.053], [8.301, 8.341, 24.526], [5.326, 4.674, 19.158], [0.61, 8.338, 24.579], [2.792, 6.69, 20.401], [10.437, 8.356, 19.272], [8.266, 8.138, 14.722], [1.55, 8.324, 20.783], [1.363, 9.852, 18.822], [4.073, 2.967, 18.948], [8.258, 6.591, 22.57], [0.285, 6.59, 22.759], [5.859, 4.841, 24.577], [6.892, 1.394, 20.727], [1.606, 4.892, 20.636], [4.422, 4.841, 23.048], [5.857, 1.34, 24.579], [3.004, 3.086, 22.565], [3.05, 1.342, 24.528], [4.146, 4.825, 20.903], [8.255, 3.094, 22.568], [1.126, 5.09, 17.118], [5.537, 10.092, 22.76], [7.882, 3.275, 16.751], [9.344, 10.201, 19.006], [2.454, 6.561, 17.266], [10.215, 2.959, 15.965], [3.197, 0.495, 15.709], [3.47, 5.588, 18.59], [5.492, 5.366, 14.244], [5.107, 0.719, 15.618], [5.292, 2.54, 14.908], [8.452, 7.353, 16.493], [4.628, 4.295, 15.418], [9.306, 3.108, 18.741], [9.904, 8.171, 17.241], [5.632, 4.484, 16.966], [2.746, 9.883, 17.221], [5.318, 7.79, 14.681], [2.781, 3.495, 15.592], [1.424, 1.218, 17.3], [6.068, 10.071, 14.612], [3.614, 6.102, 15.884], [6.482, 10.166, 18.967], [4.625, 9.305, 16.748], [1.341, 3.093, 16.72], [6.0, 1.333, 17.125], [6.834, 8.379, 20.52], [3.364, 7.985, 18.484]]}, "structure_after_r2SCAN": {"cell_angstrom": [10.5, 10.5, 30.0], "elements": "O O O Si O O Si Si O O O O O O Si O O Si Si O O O Si O O Si Si Si Si O O O Si Si O O O O O O O O O Si O Si O O O O O O Si Si Si O Si O Si O Si O O Si O Si Si O O O O O O O Hf O O O Hf O O O Hf O O O O Hf Hf Hf O Hf Hf Hf O Hf Hf O Hf O Hf Hf O O O Hf Hf O O O O O Hf O O O Hf O O O Hf Hf O Hf O Hf Hf O O O O O O O O O Hf O O O O O O O Pm O Ta O O O O Ta O Ta Ta O O O Ta Pm O O O O O O Ta O O O", "tags": "00101011101100111000011000001111010101111000110011001100011111110000110021212221121112122211212111211121221221111212221222212111111222112222121211111111111111111111111111", "positions_angstrom": [[1.993, 1.491, 9.014], [4.124, 2.274, 7.617], [1.8, 9.411, 12.367], [9.264, 4.665, 6.093], [8.62, 8.864, 10.143], [5.684, 2.677, 5.586], [4.767, 10.1, 9.657], [3.798, 4.176, 11.206], [8.255, 0.848, 10.49], [8.797, 4.752, 7.647], [7.277, 8.409, 12.391], [0.957, 5.738, 9.826], [2.145, 7.383, 8.077], [10.11, 0.345, 8.769], [6.427, 5.41, 10.629], [9.906, 8.436, 12.622], [3.546, 3.644, 9.73], [0.971, 0.713, 8.007], [4.201, 2.12, 6.011], [4.209, 0.537, 5.649], [8.827, 8.846, 6.102], [4.411, 2.992, 12.09], [8.709, 10.295, 9.356], [0.707, 1.694, 6.724], [6.186, 9.282, 6.082], [2.077, 8.446, 6.844], [9.853, 7.606, 6.412], [4.667, 9.713, 6.47], [4.917, 1.506, 11.756], [4.189, 8.424, 12.981], [7.517, 4.816, 11.684], [6.576, 4.581, 9.239], [0.854, 7.152, 9.042], [8.849, 3.908, 11.451], [7.365, 2.613, 7.716], [4.897, 5.362, 11.139], [4.688, 10.034, 8.058], [3.57, 9.382, 10.479], [1.278, 6.782, 12.262], [0.741, 8.279, 10.219], [3.944, 0.49, 12.545], [10.065, 7.369, 8.039], [2.804, 2.816, 5.438], [7.881, 3.848, 8.634], [4.837, 1.151, 10.164], [8.014, 1.201, 12.051], [1.689, 9.894, 7.449], [1.978, 3.761, 7.715], [10.199, 4.682, 11.859], [6.829, 6.914, 10.266], [3.549, 8.567, 6.169], [7.71, 10.076, 8.106], [3.405, 9.498, 12.12], [1.064, 5.423, 11.43], [2.926, 2.761, 8.584], [8.186, 3.61, 5.419], [1.425, 3.113, 6.33], [6.098, 9.406, 10.236], [8.553, 8.986, 13.255], [8.593, 0.096, 13.082], [7.195, 8.378, 10.754], [8.772, 2.591, 12.38], [6.439, 1.419, 12.244], [0.799, 8.27, 11.849], [9.304, 6.249, 5.676], [7.235, 2.443, 6.094], [7.643, 9.903, 6.495], [7.726, 0.898, 5.803], [8.851, 3.479, 9.881], [2.367, 4.562, 11.818], [0.268, 4.088, 5.759], [0.856, 7.983, 5.861], [8.42, 5.325, 24.317], [9.432, 8.802, 20.693], [1.875, 3.572, 23.941], [6.82, 3.556, 18.68], [8.417, 1.826, 24.312], [0.404, 10.573, 22.555], [9.79, 8.822, 22.842], [3.96, 0.483, 18.595], [6.947, 5.217, 20.489], [0.402, 3.574, 22.553], [5.532, 8.924, 18.604], [6.912, 8.322, 17.063], [9.519, 5.277, 20.659], [3.127, 10.58, 22.357], [4.283, 8.861, 20.62], [1.876, 10.573, 23.943], [1.876, 7.072, 23.936], [7.127, 7.073, 23.944], [1.763, 1.795, 20.327], [2.865, 3.604, 20.242], [4.542, 8.825, 22.839], [2.885, 10.481, 20.301], [3.17, 8.825, 24.309], [8.037, 10.57, 20.276], [7.833, 7.047, 20.306], [1.247, 7.184, 18.747], [7.123, 3.572, 23.941], [6.08, 7.015, 19.012], [8.184, 3.558, 20.268], [0.223, 5.391, 19.024], [0.727, 1.824, 24.369], [2.134, 8.794, 16.242], [3.17, 5.322, 24.307], [9.79, 1.823, 22.841], [0.328, 1.738, 18.951], [5.979, 8.827, 24.369], [5.652, 3.572, 22.551], [1.394, 3.669, 18.565], [9.594, 1.934, 20.678], [4.289, 1.781, 20.739], [5.584, 1.866, 19.044], [3.129, 7.075, 22.353], [9.091, 6.992, 18.691], [5.654, 7.075, 22.554], [4.537, 1.822, 22.841], [0.729, 5.326, 24.367], [8.533, 5.821, 16.318], [8.378, 10.573, 22.358], [7.125, 10.573, 23.941], [9.788, 5.324, 22.842], [8.42, 8.823, 24.315], [5.434, 5.137, 18.961], [0.729, 8.82, 24.368], [2.892, 7.17, 20.185], [10.578, 8.866, 19.044], [8.291, 8.336, 14.72], [1.671, 8.815, 20.564], [1.48, 10.356, 18.622], [4.19, 3.426, 18.758], [8.377, 7.073, 22.359], [0.404, 7.072, 22.547], [5.978, 5.323, 24.366], [7.017, 1.865, 20.534], [1.696, 5.358, 20.413], [4.541, 5.323, 22.837], [5.976, 1.822, 24.368], [3.123, 3.569, 22.354], [3.169, 1.825, 24.317], [4.242, 5.296, 20.698], [8.374, 3.577, 22.357], [1.23, 5.568, 16.886], [5.656, 10.574, 22.548], [7.974, 3.682, 16.627], [9.456, 10.684, 18.815], [2.569, 7.025, 17.047], [10.269, 3.426, 15.79], [3.37, 0.997, 15.554], [3.562, 6.053, 18.397], [5.657, 5.775, 14.095], [5.295, 1.076, 15.482], [5.452, 2.936, 14.778], [8.564, 7.655, 16.562], [4.772, 4.689, 15.234], [9.418, 3.554, 18.544], [10.053, 8.644, 17.041], [5.753, 4.892, 16.798], [2.852, 10.372, 17.021], [5.529, 8.117, 14.643], [2.895, 3.96, 15.382], [1.513, 1.683, 17.073], [6.194, 10.379, 14.475], [3.803, 6.567, 15.738], [6.58, 10.615, 18.814], [4.759, 9.769, 16.59], [1.425, 3.563, 16.484], [6.236, 1.756, 16.945], [6.947, 8.842, 20.361], [3.45, 8.445, 18.294]]}, "notes_on_the_results": {"known_limit": "Where our DFT code holds a lanthanide's 4f shell in the core, it uses pslibrary's PAW files with an added f projector. That projector was set by agreement with VASP, so a repeat in VASP isn't wholly independent. "}, "run_times": ["melt and quench of 2 cells with the learned potential PET-MAD, 64 runs (170 atoms): 2,063 to 6,745 s each on 4 vCPUs (AMD EPYC, Intel Xeon).", "r²SCAN relaxation in our DFT code, 128 runs (170 atoms): 132 to 729 s each on 16 vCPUs (AMD EPYC, Intel Xeon).", "HSE06 single point in our DFT code, 4 runs (170 atoms): 686 to 1,830 s each on 16 vCPUs (AMD EPYC, Intel Xeon)."]}